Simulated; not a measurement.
{"formula": "Cu2GaAlSe2S2", "space_group": "C2", "property": "point defect", "of": {"defect": "F on S's site"}, "method": {"name": "DD-RSH-CAM supercell at one k-point, with the atoms held where r²SCAN left them after a search in PBEsol, and corrected for its size", "program": "VASP 6.6.1, with our DFT code for the band gap and the permittivities, and pydefect 0.10.1 for the correction", "known_error": "Seventeen donors' levels were 0.19 eV from measured ones on average, but the six deeper than 0.1 eV were 0.4 off and the worst 1.7."}, "notes": ["Charges from +1 to −1 were calculated, in a supercell of 48 atoms whose images lie 10.2 Å apart. There, at one mean-value k-point, away from Γ, VASP relaxed eleven defect structures with PBEsol, and then, with r²SCAN, the best at each charge that the defect held. A relaxation stops, often at its first step in the second functional, once it is predicted to gain under 4 meV more in the first or 8 meV in the second, and that gain is counted. One that runs out of steps may have up to 50 meV left. The size correction (after Kumagai and Oba) uses a static permittivity of 9.2 to 9.9 by axis.", "Only the nearest neighbours are listed, so longer bonds may be left out.", "The remaining notes are on the crystal's structure and ground state.", "r²SCAN puts Cu's and Ag's filled d levels too high, so such a compound's gap is typically 0.6 to 1.1 eV too narrow, and can close."], "structure": {"cell": {"a": 7.705, "b": 10.788, "c": 5.462, "beta": 135.1}, "sites": [["Cu", "2a", 0, 0, 0], ["Cu", "2b", 0, 0.2795, 0.5], ["Ga", "2a", 0, 0.5131, 0], ["Al", "2b", 0, 0.7711, 0.5], ["Se", "4c", 0.2442, 0.1417, 0.9971], ["S", "4c", 0.249, 0.8897, 0.5072]], "relaxed_in": "r²SCAN", "starting_structure": "a calculated one from the Materials Project"}, "values": {"host_band_gap_eV": 2.83, "stable_charges": [1, -1], "transition_levels": [{"charges": "+1/-1", "above_valence_band_eV": 1.76, "below_conduction_band_eV": 1.07}]}, "ground_state": {"method": "r²SCAN", "program": "our DFT code", "energy_above_hull_meV_per_atom": 30, "magnetic_order": "none"}, "notes_on_the_results": {"notes": ["VASP then ran DD-RSH-CAM on four of the defect's structures and on the perfect cell, with the atoms held. Those are the states that were stable in r²SCAN or might become so, and the hybrid hasn't tested any other charge. The valence-band top is the perfect cell's highest level, moved by r²SCAN's step from its k-point to the true top, and the gap of 2.8 eV is DD-RSH-CAM's by our DFT code. DD-RSH-CAM's share of exact exchange falls from 100% at short range to 14% at long range, which is the inverse of the crystal's electronic permittivity, and is half way between at 0.4 Å. In our tests DD-RSH-CAM gives Cu₂O its measured gap, but makes those of CuCl, CuBr and CuI 0.5 to 0.8 eV too wide.", "As the Fermi level rises through the gap, the defect's charge goes from +1 to −1. (+1/−1) lies 1.76 eV above the valence-band top and 1.07 eV below the conduction-band bottom. It takes more than one electron at once (negative U), and there the charge 0 lies 0.17 eV higher.", "Counting from the valence-band top, the study from r²SCAN's energies, in HSE06's gap of 2.2 eV, has (+1/−1) at 1.26 eV. That puts (+1/−1) 0.91 eV below HSE06's conduction-band bottom.", "At a charge of +1, it has 1 Al at 1.77 Å and 1 Ga at 2.16 Å, where S had 1 Al at 2.28 Å, 2 Cu at 2.29 Å and 1 Ga at 2.32 Å (of which 2 Cu are now 3.50 to 3.57 Å away), and lies 0.8 Å off the site, and 2 Cu atoms have moved 0.7 Å away from the defect's site. At a charge of −1, it has 1 Al at 1.70 Å, where S had 1 Al at 2.28 Å, 2 Cu at 2.29 Å and 1 Ga at 2.32 Å (of which 2 Cu are now 2.55 to 3.12 Å away and 1 Ga is now 2.64 Å away), and lies 1.1 Å off the site, and one Ga atom has moved 1.0 Å towards the defect's site."]}, "run_times": {"this_property": ["Our DFT code, r²SCAN DFPT permittivity and Born charges with their ground state (8 atoms, 128 k-points, further k-points of its own for the field's response): 56 s on 16 vCPUs (AMD EPYC).", "Our DFT code, RPA@r²SCAN dielectric matrix at one q-point with its ground state (8 atoms, 4 k-points, 668 empty bands, 150 eV screening cutoff): 21 s on 16 vCPUs (AMD EPYC).", "Our DFT code, DD-RSH-CAM single point (8 atoms, 112 k-points): 2.1 min on 16 vCPUs (AMD EPYC).", "Our DFT code, DD-RSH-CAM's screened stand-in single point with band energies (8 atoms, 112 k-points, bands at 3 k-points): 1.8 min on 16 vCPUs (AMD EPYC).", "Our DFT code, r²SCAN single point (8 atoms, 75 k-points): 11 s on 4 vCPUs (Intel Xeon 6975P-C).", "Our DFT code, HSE06 single point with band energies (8 atoms, 112 k-points, bands at 3 k-points): 2.0 min on 16 vCPUs (AMD EPYC).", "Our DFT code, r²SCAN single point with band energies (8 atoms, 128 k-points, bands at 4 k-points): 14 s on 4 vCPUs (AMD EPYC).", "Our DFT code, r²SCAN DFPT Γ-point phonons, permittivity and Born charges with their ground state (8 atoms, 128 k-points, further k-points of its own for the field's response): 93 s on 16 vCPUs (AMD EPYC).", "pydefect, finite-size charge corrections, 19 runs: 2 to 3 s each on 4 vCPUs (AMD EPYC), summing to 49 s.", "Its runs, timed or not, include those on the perfect crystal, and the semilocal search for the defect's structures."]}}